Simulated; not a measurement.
{"formula": "Ta3Mn2Ru", "space_group": "P4/mmm", "property": "magnetic ground state among collinear orders", "method": {"name": "r²SCAN", "program": "dft", "known_error": "On metals of V to Ni other than oxides and halides in our tests, it told rightly whether a magnet has a net moment or is an antiferromagnet in 82 of 96, made strong magnets' net moments 14% too large on average, and gave moments to 13 of 22 that have no magnetic order. Its competing phases and elements may have used any of our builds. Put on one zero, their energies agreed within 0.13 meV per atom in nine of ten, but about one magnetic run in fifty ended in another state."}, "notes": ["The values leave out spin–orbit coupling."], "structure": {"cell": {"a": 3.077, "c": 9.278}, "sites": [["Ta", "1a", 0, 0, 0], ["Ta", "2g", 0, 0, 0.3231], ["Mn", "2h", 0.5, 0.5, 0.1655], ["Ru", "1d", 0.5, 0.5, 0.5]], "relaxed_in": "r²SCAN", "starting_structure": "a calculated one from the Alexandria database"}, "values": {"magnetic_order": "none", "kind_of_order_is_decided_in_this_method": true, "net_moment_μB_per_formula_unit": 0.0}, "ground_state": {"method": "r²SCAN", "program": "dft", "energy_above_hull_meV_per_atom": 10}, "notes_on_the_results": {"notes": ["No lower state came from starting with parallel or opposed spins."]}}